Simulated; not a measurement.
{"formula": "K3BrCl2", "space_group": "P-3m1", "property": "relaxed structure and formation energy", "method": {"name": "r²SCAN+rVV10", "program": "dft"}, "notes": ["A learned potential took the relaxation's first steps, and DFT finished it. No distortion of lower symmetry was looked for, except any that an order of spins or orbitals brings, so the crystal may be unstable against one.", "The hull is built from a list of measured and predicted phases of these elements, in the same method. Most of those were relaxed by a learned potential and then loosely by DFT, which in a few left the potential's cell as it was.", "A label such as K1 counts that element's sites, in the structure's order.", "The formation energy is relative to bcc K, solid Br₂ and Cl₂ molecules.", "Our list of phases has no other structure of this formula, so none was compared.", "The relaxed crystal is itself among the listed phases, one from the Materials Project.", "The gap of a halide in r²SCAN+rVV10 is typically 25 to 35% too narrow, by our tests."], "structure": {"cell": {"a": 4.477, "c": 10.989}, "sites": [["K", "1a", 0, 0, 0], ["K", "2d", "1/3", "2/3", 0.3224], ["Br", "1b", 0, 0, 0.5], ["Cl", "2d", "1/3", "2/3", 0.8388]], "relaxed_in": "r²SCAN+rVV10", "before_relaxation": {"source": "a calculated one from the Materials Project", "space_group": "P-3m1", "cell": {"a": 4.522, "c": 11.091}, "sites": [["K", "1a", 0, 0, 0], ["K", "2d", "1/3", "2/3", 0.323], ["Br", "1b", 0, 0, 0.5], ["Cl", "2d", "1/3", "2/3", 0.8383]]}}, "values": {"formation_energy_eV_per_atom": -2.183, "energy_above_hull_meV_per_atom": 2, "cohesive_energy_eV_per_atom": 3.33, "band_gap_eV": 5.22, "gap_is_direct": true, "least_direct_gap_eV": 5.22, "density_g_per_cm3": 2.33, "volume_Å3_per_atom": 31.79, "magnetic_order": "none", "dimensions_of_bonding": 3, "is_polar": false, "nearest_neighbours_Å": {"K–Cl": 3.13, "K–Br": 3.24}, "neighbours": {"K1": "6 Cl at 3.13 Å [KCl₆ octahedron]", "K2": "3 Cl at 3.13 Å and 3 Br at 3.24 Å [KCl₃Br₃ octahedron]", "Br": "6 K at 3.24 Å", "Cl": "6 K at 3.13 Å"}, "lowest_mixture_of_other_formulas": [{"formula": "KCl", "space_group": "Fm-3m", "share_of_atoms": 0.667, "formation_energy_eV_per_atom": -2.288, "structure_is_from": "the Materials Project"}, {"formula": "KBr", "space_group": "Fm-3m", "share_of_atoms": 0.333, "formation_energy_eV_per_atom": -1.979, "structure_is_from": "the Materials Project"}], "energy_above_that_mixture_meV_per_atom": 2}, "notes_on_the_results": {"notes": ["No moments survive from a start with parallel spins.", "The band gap is direct, at Γ."], "on_the_method": {"known_error": "On compounds with a large volume per atom in our tests, it missed measured formation enthalpies by 0.06 eV per atom and volumes by 1.7% on average. Its competing phases and elements may have used any of our builds. Put on one zero, their energies agreed within 0.13 meV per atom in nine of ten, but about one magnetic run in fifty ended in another state."}}, "run_times": {"relaxation_and_ground_state": ["The learned potential PET-MAD, first guess at the structure, which DFT may not use (6 atoms): 12 s on 4 vCPUs (AMD EPYC).", "r²SCAN+rVV10 single point, 2 runs (6 atoms): 7 s (243 k-points) and 9 s (50 k-points, spin-polarised) on 4 vCPUs (Intel Xeon).", "r²SCAN+rVV10 relaxation (6 atoms, 50 k-points, 4 steps): 6 s on 4 vCPUs (Intel Xeon).", "r²SCAN+rVV10 single point with band energies, 2 runs (6 atoms, 75 k-points): 6 s (bands at 3 k-points) and 8 s (bands at 51 k-points) on 4 vCPUs (Intel Xeon).", "Together these used 3.2 vCPU-minutes."]}}